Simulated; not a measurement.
{"formula": "Ho7Co4InGe12", "space_group": "P4/m", "property": "Bader charges", "method": {"name": "r²SCAN, with Bader's analysis of the density", "program": "our DFT code", "known_error": "In our tests on ten compounds of lanthanides with 4f in the core, our DFT code's charge on the lanthanide was 0.03 to 0.08 e higher than VASP's, and no other element's differed by more."}, "notes": ["Sites are numbered by element in the order of the structure's list, and are given only where an element's atoms differ by 0.05 e or more.", "A Bader charge is not an oxidation state: in a salt it's usually smaller, and in an alloy it also counts how the atoms share the space.", "Our own script averages the atoms' charges, and gives any maximum of the density on a bond between two like atoms of a non-metal or metalloid to those atoms.", "Electrons between the atoms, as in an electride, count as an atom's unless the density has a maximum there.", "The remaining notes are on the crystal's structure and ground state.", "Ho is calculated as trivalent, with its 4f electrons held in the core, so their moment and levels are left out. Its PAW file is pslibrary's, regenerated with an added f projector that was set by agreement with VASP."], "values": {"mean_charges_e": {"Ho": 1.53, "Co": -0.5, "In": -0.48, "Ge": -0.69}, "charges_of_unlike_sites_e": {"Ho1": 1.59, "Ho2": 1.6, "Ho3": 1.49, "Ge1": -0.52, "Ge2": -1.17, "Ge3": -0.37}, "mean_basin_volumes_Å3": {"Ho": 16.2, "Co": 13.8, "In": 26.0, "Ge": 20.4}}, "structure": {"cell": {"a": 10.285, "c": 4.153}, "sites": [["Ho", "1a", 0, 0, 0], ["Ho", "2f", 0, 0.5, 0.5], ["Ho", "4k", 0.3212, 0.3256, 0.5], ["Co", "4j", 0.1177, 0.7228, 0], ["In", "1c", 0.5, 0.5, 0], ["Ge", "4j", 0.1124, 0.287, 0], ["Ge", "4j", 0.2129, 0.5149, 0], ["Ge", "4k", 0.0646, 0.8039, 0.5]], "relaxed_in": "r²SCAN", "starting_structure": "a measured one from the Crystallography Open Database"}, "ground_state": {"method": "r²SCAN", "program": "our DFT code", "energy_above_hull_meV_per_atom": 0, "magnetic_order_without_4f_moments": "none"}, "run_times": {"this_property": ["Our DFT code, r²SCAN single point with Bader charges (24 atoms, 192 k-points): 42 s on 16 vCPUs (AMD EPYC)."]}}